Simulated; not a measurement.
{"property": "XPS core-level shifts at a defect", "host": "β-Ga₂O₃", "formula": "Ga2O3", "space_group": "C2/m", "defect": "As on a site of Ga", "symbol": "As_Ga(0)", "charge": 0, "series": ["Core-level shifts of As in β-Ga₂O₃", "Core-level shifts of the host's atoms around a guest on a site of Ga in β-Ga₂O₃"], "method": "Every value is calculated by DFT, and not measured, in the plane-wave PAW program VASP 6.6.1. The cell has 170 sites, on a lattice from r²SCAN in our DFT code, with one mean-value k-point, a cutoff of 410 eV, a finer grid for the density than usual and the PAW files As_GW, Ga_d_GW and O. The start is the lowest state of this charge in an earlier search of many sites, shapes and spins, in r²SCAN and HSE06. Its relaxation is in the meta-GGA r²SCAN, as a closed shell. That state's bonds, charges and core levels are used to choose at most three atoms, within 5.5 Å of the defect. On that structure, r²SCAN, the screened hybrid HSE06 and the GGA PBEsol give each one's binding energy as the difference of two total energies (ΔSCF), without and with a whole core hole. Its electron leaves the cell, the valence electrons relax, and the atoms and the other core electrons are held. The hole has no spin, and there is no spin–orbit coupling. Such an energy holds a constant of the PAW file, so only its shift is given, from a reference in the same supercell. Our own code aligns each cell with the perfect one by its far atoms' core levels, and takes out the potential of a charged defect's images, as Kumagai and Oba's point charges (Phys. Rev. B 89, 195205) in the crystal's calculated static permittivity. Bader charges are from critic2, with the smooth valence density summed in the whole density's basins, so they can differ from all-electron ones. The warm-ups start from neutral atoms' density, which in a charged cell draws a harmless warning from VASP's mixer (BRMIX).", "definitions": "A positive shift is to a higher binding energy. It's that between two peaks of one sample, with one Fermi level, in the limit of few defects. A defect that moves the Fermi level also moves all the peaks together, which isn't counted. A charged defect's own potential is counted, with no screening by free carriers or by a nearby defect of the other sign. The initial-state part is from the Kohn–Sham core level in the ground state, and the screening part is the rest, which is negative where the electrons screen the hole better than at the reference. The final state is the one that an SCF with a closed shell reached, and there are no satellites, widths or intensities. Few atoms lie beside a dilute defect, so a shift doesn't show that its peak could be seen. A small v is a vacancy.", "lab_check": "This method missed its lab check, whose mark was a mean miss of 25%. On 36 shifts of a host's atom with one or two known bonds changed, r²SCAN's mean miss was 0.63 eV, or 56% of the measured shifts' mean size (59% in HSE06 and 52% in PBEsol). Of the 34 that were measured at 0.3 eV or more, it gave 33 the right sign and 1 almost no shift, but it gave the smaller shift of Si–H in silicon the wrong sign. All are lines of O, C, Si, Ge or As, so no metal's line was checked, and none was measured at a lone defect in a bulk crystal. They are of the same bond at a surface, at an interface or in a film, where its strain, screening and charge differ. Our shift was too large in 13 of the 14 where our defect was charged (mostly O–H), and too small in 15 of the 22 where it was neutral. On 6 shifts between two forms of a guest, mostly in heavily doped or implanted samples, r²SCAN's mean miss was 2.55 eV (89%), with every sign right. Most of that miss is from two shifts in SiO₂ between forms of opposite charge, which it made about 2.5 times too large.", "known_error": "In our tests in r²SCAN, a cell about twice as large moved 35 shifts at 16 charged defects by a mean 0.02 eV (1.5% of their mean size) and at most 0.08, and 12 shifts at 6 neutral ones by a mean 0.04 eV (6%) and at most 0.15, at a deep defect in silicon. A cutoff of 600 eV with harder PAW files for the light elements moved 20 shifts by a mean 0.01 eV (0.7%). Like atoms' core levels in the perfect cells differ by up to 0.04 eV, and mostly by under 0.01, so a shift of under 0.1 eV means little. Searching 47 defects again, with three times the random moves, found a state that was over 0.1 eV lower at 5 of their 154 stable charges (3%), all in oxides.", "notes": ["This PAW file for As freezes the shallow 3d shell that holds the hole, which can put its shifts off, above all beside O or F. "], "lines": [{"line": "As 3d", "atom": "As1", "which": "the defect's own As", "neighbours_in_r²SCAN": "6 O at 1.91 to 2.38 Å", "Bader_charge_in_r²SCAN_e": 1.8, "against": "the line of As_Ga(+2) in the same crystal", "shift_eV": {"r²SCAN": -2.66, "HSE06": -2.51, "PBEsol": -2.42}, "agreement_between_methods": "The three methods agree on the sign. They span 0.24 eV, or 9% of their mean size.", "parts_in_r²SCAN_eV": {"initial_state": -2.87, "screening": 0.21}, "alignment_and_images_included_in_r²SCAN_eV": -0.58, "reference_sites_in_r²SCAN": [{"neighbours": "4 O at 1.70 to 1.71 Å", "Bader_charge_e": 2.69}]}, {"line": "O 1s", "atom": "O2", "which": "the O whose bonds the defect changes most, or one of several such, which is on or near a site of its own, 1.9 Å from the nearest part of the defect", "neighbours_in_r²SCAN": "2 Ga at 1.86 to 2.04 Å and 1 As at 1.91 Å", "Bader_charge_in_r²SCAN_e": -1.25, "against": "the line of O on the same kind of site in the perfect crystal", "shift_eV": {"r²SCAN": 0.32, "HSE06": 0.32, "PBEsol": 0.27}, "shift_from_the_mean_line_of_all_its_sites_eV": {"r²SCAN": 0.1, "HSE06": 0.09, "PBEsol": 0.05}, "agreement_between_methods": "The three methods agree on the sign. They span 0.05 eV, or 16% of their mean size.", "parts_in_r²SCAN_eV": {"initial_state": 0.65, "screening": -0.33}, "alignment_and_images_included_in_r²SCAN_eV": 0.03, "reference_sites_in_r²SCAN": [{"share": 0.33, "neighbours": "4 Ga at 1.87 to 2.08 Å", "Bader_charge_e": -1.31, "shift_from_the_mean_eV": 0.1}, {"share": 0.33, "neighbours": "3 Ga at 1.84 to 1.94 Å", "Bader_charge_e": -1.3, "shift_from_the_mean_eV": 0.12}, {"is_this_atom's": true, "share": 0.33, "neighbours": "3 Ga at 1.84 to 1.94 Å", "Bader_charge_e": -1.3, "shift_from_the_mean_eV": -0.22}]}, {"line": "O 1s", "atom": "O6", "which": "of the O at and around the defect, the one with the largest negative initial-state shift, which is on or near a site of its own, 2.4 Å from the nearest part of the defect", "neighbours_in_r²SCAN": "3 Ga at 1.84 to 1.97 Å and 1 As at 2.38 Å", "Bader_charge_in_r²SCAN_e": -1.29, "against": "the line of O on the same kind of site in the perfect crystal", "shift_eV": {"r²SCAN": -0.53, "HSE06": -0.54, "PBEsol": -0.44}, "shift_from_the_mean_line_of_all_its_sites_eV": {"r²SCAN": -0.43, "HSE06": -0.44, "PBEsol": -0.33}, "agreement_between_methods": "The three methods agree on the sign. They span 0.10 eV, or 20% of their mean size.", "parts_in_r²SCAN_eV": {"initial_state": -0.42, "screening": -0.11}, "alignment_and_images_included_in_r²SCAN_eV": 0.03, "reference_sites_in_r²SCAN": [{"is_this_atom's": true, "share": 0.33, "neighbours": "4 Ga at 1.87 to 2.08 Å", "Bader_charge_e": -1.31, "shift_from_the_mean_eV": 0.1}, {"share": 0.33, "neighbours": "3 Ga at 1.84 to 1.94 Å", "Bader_charge_e": -1.3, "shift_from_the_mean_eV": 0.12}, {"share": 0.33, "neighbours": "3 Ga at 1.84 to 1.94 Å", "Bader_charge_e": -1.3, "shift_from_the_mean_eV": -0.22}]}], "structure_in_r²SCAN": {"shape": "One As lies on a 6-fold site of Ga, with 6 O at 1.91 to 2.38 Å. The site of Ga that holds As is of kind 2 of 2, which has 6 O at 1.94 to 2.07 Å in the perfect crystal.", "largest_force_eV_per_Å": 0.03, "triplet_above_the_closed_shell_at_this_structure_and_k_point_eV": 2.47, "nearest_and_most_shifted_atoms": {"columns": "atom, x, y and z (Å from the defect's middle), Bader charge (e), and initial-state shift (eV; As 3d, Ga 2p and O 1s) from its own site in the perfect crystal, or for one of the defect's own atoms from its reference", "rows": ["As1 0.000 0.000 0.000 +1.80 -2.87", "O2 0.400 -1.500 -1.112 -1.25 +0.65", "O3 0.398 1.499 -1.117 -1.25 +0.65", "O4 -1.928 0.000 -0.442 -1.27 +0.21", "O5 2.087 0.001 0.816 -1.28 -0.23", "O6 -0.052 1.772 1.586 -1.29 -0.42", "O7 -0.050 -1.769 1.590 -1.29 -0.41", "Ga8 0.076 3.080 0.125 +2.00 +0.05", "Ga9 0.077 -3.082 0.131 +2.00 +0.05", "Ga10 1.819 1.531 2.166 +2.00 -0.12", "Ga11 1.820 -1.532 2.174 +2.00 -0.12", "Ga12 -0.045 -1.526 -2.916 +1.91 +0.20", "Ga13 -0.045 1.523 -2.923 +1.91 +0.21", "Ga14 -2.889 -1.563 -0.592 +1.91 +0.06", "Ga15 -2.891 1.560 -0.593 +1.91 +0.06", "O16 -1.035 -0.001 -3.175 -1.29 +0.14"]}, "references": {"As_Ga(+2)": "One As lies on a 4-fold site of Ga, with 4 O at 1.70 to 1.71 Å. The site of Ga that holds As is of kind 1 of 2, which has 4 O at 1.84 to 1.87 Å in the perfect crystal."}, "primitive_cell_Å": ["0.0000 3.0398 0.0000", "-1.3888 0.0000 5.6410", "6.1283 -1.5199 0.0022"], "supercell_matrix": [[-2, -2, -1], [-4, 1, 0], [1, -1, -2]], "nearest_image_Å": 12.6}, "run_times": ["r²SCAN relaxation in VASP, with core levels and a triplet's single point, 2 runs (170 atoms): 2,351 to 2,876 s each on 16 vCPUs (AMD EPYC).", "r²SCAN relaxation of the perfect cell in VASP, with core levels (170 atoms): 1,010 s on 16 vCPUs (AMD EPYC).", "r²SCAN single point in VASP, and its Bader charges in critic2, 3 runs (170 atoms): 614 to 641 s each on 16 vCPUs (AMD EPYC).", "r²SCAN single points without a core hole and with each, in VASP, from a semilocal warm-up, 3 runs (170 atoms): 1,134 to 1,488 s each on 16 vCPUs (AMD EPYC).", "HSE06 single point without a core hole, in VASP, from a semilocal warm-up, 3 runs (170 atoms): 2,408 to 2,872 s each on 16 vCPUs (AMD EPYC).", "HSE06 single point with a core hole, in VASP, from a semilocal warm-up, 7 runs (170 atoms): 2,647 to 4,002 s each on 16 vCPUs (AMD EPYC, Intel Xeon).", "PBEsol single points without a core hole and with each, in VASP, from a semilocal warm-up, 3 runs (170 atoms): 491 to 1,289 s each on 16 vCPUs (AMD EPYC).", "PBEsol single point without a core hole, in VASP, from a semilocal warm-up (170 atoms): 371 s on 16 vCPUs (AMD EPYC)."]}